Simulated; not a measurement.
{"material": "amorphous Si₀.₉Hf₀.₁O₂ on monolayer WS₂", "family": "amorphous insulators on monolayer channels", "design": {"channel": "WS2", "host": "Si", "guest": "Hf", "share": 0.1, "nitrogen": 0}, "what": "one cell of amorphous Si₀.₉Hf₀.₁O₂", "formula": "Hf4O76Si34", "method": "Quenched from the melt with the learned potential PET-MAD, which also gave the vibrations, and relaxed with its cell in r²SCAN (our DFT code). The gap with vibrations is from one snapshot, so its difference from the gap at rest is noisy. A gap is at Γ. It passes over one filled level for every 20 anions, and up to as many empty ones that are spread over fewer than ten atoms. The optical permittivity is from r²SCAN in VASP.", "check_against_measurements": {"summary": "This method failed its check, against 20 barriers for holes by photoemission on MoS₂ and WS₂ of one or more layers. A change of insulator was 1.31 eV off (root mean square), where 0.5 was allowed and predicting no change gives 1.28. The values were 1.0 eV off, and the worst, one each of TiO₂ and ZnO, 2.5 eV. Three changes of channel on silica were 0.95 eV off, against 0.57. Six conduction edges by internal photoemission were from 0.4 eV too low to 1.4 eV too high. These figures are from before hydrogen was tethered to the anions in the melt. The channel's gap, which the barrier for electrons subtracts, is unchecked, as are the density, the permittivity and the bonds.", "properties": {}}, "caveats": ["By our own rule, a cell is partly crystallised if its cations' strongest Bragg peak is over half a perfect crystal's. Glassy ones have 0.15 to 0.4 of it, and some lie between.", "The hybrid's gaps of these glasses can miss those of real films by about 2 eV either way. Silica's is 9.9 eV against a measured 8.9 (Afanas'ev and Stesmans, 2000)."], "quench_ps": 13.8, "partly_crystallised": false, "density_g_cm3": 2.445, "optical_permittivity_zz": 2.069, "gap_ev": {"r2scan": 6.332, "hse06": 7.412, "dielectric_dependent_pbe0": 10.627, "dielectric_dependent_pbe0_with_vibrations": 9.43}, "cations": {"Hf": {"anions_around": 4.75, "median_bond_angstrom": 1.968}, "Si": {"anions_around": 3.971, "median_bond_angstrom": 1.621}}, "largest_force_left_ev_angstrom": 0.038, "structure_from_learned_potential": {"lattice_angstrom": [[12.488, 0.0, 0.0], [0.0, 12.488, 0.0], [0.0, 0.0, 12.488]], "sites_fractional": [["O", 0.7839, 0.8969, 0.6844], ["O", 0.2544, 0.1163, 0.6999], ["O", 0.8952, 0.439, 0.5029], ["O", 0.2878, 0.9523, 0.2953], ["Si", 0.3555, 0.5678, 0.8049], ["Si", 0.0338, 0.946, 0.5677], ["Si", 0.8234, 0.2178, 0.7516], ["Si", 0.1227, 0.5076, 0.2706], ["O", 0.9643, 0.3306, 0.0578], ["O", 0.0146, 0.4062, 0.6691], ["O", 0.1998, 0.9986, 0.8604], ["Si", 0.8219, 0.0117, 0.4452], ["O", 0.9332, 0.9608, 0.4879], ["O", 0.1342, 0.2448, 0.5896], ["O", 0.5289, 0.2474, 0.9435], ["Si", 0.8953, 0.8916, 0.7516], ["Si", 0.5758, 0.5776, 0.8707], ["O", 0.0011, 0.6281, 0.5001], ["O", 0.8835, 0.1402, 0.1483], ["Si", 0.4822, 0.9603, 0.6825], ["O", 0.0461, 0.0616, 0.2656], ["Si", 0.918, 0.0685, 0.2466], ["O", 0.1929, 0.0057, 0.0666], ["Si", 0.4296, 0.1088, 0.5028], ["O", 0.3595, 0.5575, 0.4932], ["O", 0.4013, 0.9903, 0.7784], ["Si", 0.2908, 0.6014, 0.3924], ["O", 0.6082, 0.6438, 0.9787], ["O", 0.3406, 0.3519, 0.9158], ["O", 0.6724, 0.9827, 0.1931], ["O", 0.3463, 0.1497, 0.8901], ["O", 0.9528, 0.7774, 0.7861], ["O", 0.8742, 0.9215, 0.8795], ["Si", 0.0516, 0.423, 0.0604], ["O", 0.6492, 0.4783, 0.835], ["O", 0.939, 0.6869, 0.1875], ["O", 0.4521, 0.2721, 0.7509], ["O", 0.5953, 0.3816, 0.6453], ["O", 0.8554, 0.1023, 0.358], ["Si", 0.0812, 0.726, 0.4665], ["Si", 0.7599, 0.9061, 0.2545], ["Si", 0.4921, 0.3028, 0.6307], ["O", 0.9077, 0.7244, 0.9866], ["O", 0.4664, 0.7184, 0.1205], ["O", 0.9958, 0.5393, 0.0394], ["O", 0.4012, 0.36, 0.5587], ["O", 0.452, 0.5403, 0.8885], ["O", 0.7453, 0.2236, 0.9951], ["Si", 0.9085, 0.6283, 0.0736], ["O", 0.4991, 0.816, 0.306], ["Si", 0.4158, 0.2564, 0.8735], ["Si", 0.2254, 0.4017, 0.879], ["O", 0.2296, 0.4967, 0.3428], ["O", 0.5698, 0.6644, 0.7736], ["O", 0.0297, 0.088, 0.9687], ["O", 0.1179, 0.4252, 0.1724], ["O", 0.8279, 0.5874, 0.3722], ["Si", 0.5924, 0.9686, 0.0915], ["Hf", 0.9151, 0.1949, 0.0016], ["O", 0.7939, 0.5788, 0.1073], ["Si", 0.4723, 0.7509, 0.7863], ["Si", 0.0521, 0.7307, 0.2333], ["O", 0.4921, 0.8326, 0.6902], ["Si", 0.1337, 0.3577, 0.6546], ["O", 0.8789, 0.9444, 0.2207], ["O", 0.126, 0.0355, 0.5488], ["O", 0.434, 0.9955, 0.5686], ["Si", 0.1174, 0.9943, 0.9614], ["O", 0.472, 0.0817, 0.3848], ["O", 0.1873, 0.3399, 0.7717], ["O", 0.5845, 0.6213, 0.2671], ["Si", 0.2975, 0.0619, 0.8079], ["Si", 0.7254, 0.0123, 0.6639], ["O", 0.9863, 0.96, 0.6881], ["O", 0.8638, 0.2647, 0.6355], ["Hf", 0.7418, 0.6321, 0.2479], ["O", 0.6118, 0.0573, 0.996], ["O", 0.7394, 0.7837, 0.2274], ["O", 0.2066, 0.4436, 0.5888], ["O", 0.6133, 0.8508, 0.0438], ["Si", 0.334, 0.4679, 0.5817], ["Si", 0.6324, 0.1803, 0.9731], ["Si", 0.2029, 0.1344, 0.5832], ["Hf", 0.4406, 0.9603, 0.2887], ["Si", 0.6873, 0.4023, 0.7365], ["Si", 0.4813, 0.699, 0.2512], ["O", 0.4723, 0.7909, 0.9109], ["O", 0.4743, 0.99, 0.1379], ["O", 0.38, 0.5032, 0.6967], ["O", 0.7486, 0.9235, 0.3829], ["Si", 0.9332, 0.5393, 0.4301], ["O", 0.7975, 0.4522, 0.6877], ["O", 0.1022, 0.828, 0.1695], ["Si", 0.9535, 0.8191, 0.913], ["O", 0.2439, 0.5285, 0.8549], ["O", 0.3717, 0.6513, 0.3042], ["O", 0.7848, 0.0948, 0.7431], ["O", 0.5093, 0.1921, 0.5649], ["O", 0.7127, 0.2834, 0.7832], ["Hf", 0.1574, 0.9664, 0.2108], ["O", 0.0812, 0.8255, 0.5496], ["O", 0.1381, 0.3935, 0.9699], ["O", 0.356, 0.6934, 0.774], ["O", 0.7463, 0.052, 0.5425], ["Si", 0.5379, 0.7488, 0.016], ["O", 0.3038, 0.1453, 0.5009], ["O", 0.0145, 0.4929, 0.3398], ["Si", 0.8941, 0.3915, 0.6223], ["O", 0.1322, 0.6295, 0.2256], ["O", 0.9091, 0.2308, 0.8433], ["O", 0.2029, 0.6851, 0.4423], ["O", 0.0627, 0.8743, 0.9551], ["O", 0.6008, 0.0105, 0.697], ["O", 0.0335, 0.7721, 0.3546]]}, "structure_after_r2scan": {"lattice_angstrom": [[12.198, 0.127, 0.244], [0.127, 12.674, -0.129], [0.244, -0.129, 12.681]], "sites_fractional": [["O", 0.7869, 0.9007, 0.6882], ["O", 0.2442, 0.1093, 0.7005], ["O", 0.901, 0.4351, 0.5029], ["O", 0.2861, 0.9634, 0.298], ["Si", 0.3513, 0.576, 0.797], ["Si", 0.0354, 0.9451, 0.5631], ["Si", 0.8334, 0.2197, 0.7554], ["Si", 0.1254, 0.5068, 0.2628], ["O", 0.9589, 0.337, 0.0562], ["O", 0.0184, 0.4087, 0.6686], ["O", 0.1902, 0.9985, 0.8614], ["Si", 0.821, 0.017, 0.4481], ["O", 0.9349, 0.9646, 0.4861], ["O", 0.1377, 0.2429, 0.5893], ["O", 0.5202, 0.2293, 0.9371], ["Si", 0.8992, 0.8922, 0.7527], ["Si", 0.5729, 0.5794, 0.8673], ["O", 0.9939, 0.6263, 0.5037], ["O", 0.8755, 0.1546, 0.1556], ["Si", 0.4872, 0.9647, 0.6935], ["O", 0.0416, 0.0654, 0.2592], ["Si", 0.9105, 0.0778, 0.2461], ["O", 0.1926, 0.0007, 0.0652], ["Si", 0.442, 0.1012, 0.5077], ["O", 0.3639, 0.5451, 0.4806], ["O", 0.3993, 0.9989, 0.786], ["Si", 0.2922, 0.5911, 0.3865], ["O", 0.6064, 0.6413, 0.9747], ["O", 0.3452, 0.3595, 0.9063], ["O", 0.6538, 0.9749, 0.2032], ["O", 0.3235, 0.1604, 0.8864], ["O", 0.9597, 0.7805, 0.7862], ["O", 0.8718, 0.9223, 0.8795], ["Si", 0.0494, 0.4257, 0.055], ["O", 0.6454, 0.4771, 0.8335], ["O", 0.9411, 0.6919, 0.181], ["O", 0.4518, 0.2602, 0.7463], ["O", 0.5997, 0.3737, 0.6488], ["O", 0.8517, 0.1069, 0.363], ["Si", 0.0757, 0.7197, 0.4645], ["Si", 0.7543, 0.9109, 0.2603], ["Si", 0.4978, 0.2959, 0.6304], ["O", 0.9049, 0.7261, 0.9828], ["O", 0.4656, 0.7187, 0.1219], ["O", 0.9973, 0.5426, 0.0339], ["O", 0.4091, 0.3577, 0.5624], ["O", 0.4449, 0.5475, 0.8807], ["O", 0.7378, 0.2177, 0.9936], ["Si", 0.9088, 0.6338, 0.0692], ["O", 0.4915, 0.8138, 0.3061], ["Si", 0.4096, 0.2531, 0.8675], ["Si", 0.2268, 0.4063, 0.8701], ["O", 0.2344, 0.4908, 0.3298], ["O", 0.5724, 0.6666, 0.7746], ["O", 0.0206, 0.085, 0.9805], ["O", 0.1164, 0.4275, 0.1634], ["O", 0.8251, 0.5836, 0.3756], ["Si", 0.5873, 0.9609, 0.0941], ["Hf", 0.9098, 0.2005, 0.0065], ["O", 0.7926, 0.5868, 0.1079], ["Si", 0.4732, 0.7548, 0.7922], ["Si", 0.0543, 0.7283, 0.2331], ["O", 0.4992, 0.8391, 0.7034], ["Si", 0.1395, 0.3564, 0.6512], ["O", 0.8688, 0.9575, 0.2157], ["O", 0.1285, 0.0334, 0.5443], ["O", 0.4469, 0.9951, 0.5787], ["Si", 0.1117, 0.992, 0.9671], ["O", 0.4848, 0.0692, 0.3903], ["O", 0.1948, 0.342, 0.7644], ["O", 0.5884, 0.6248, 0.2641], ["Si", 0.2863, 0.0653, 0.8091], ["Si", 0.7309, 0.0174, 0.6711], ["O", 0.9905, 0.9573, 0.6852], ["O", 0.8752, 0.2648, 0.6397], ["Hf", 0.7482, 0.6377, 0.2523], ["O", 0.614, 0.0499, 0.0049], ["O", 0.7431, 0.788, 0.2388], ["O", 0.2109, 0.44, 0.5835], ["O", 0.6173, 0.8453, 0.0447], ["Si", 0.34, 0.4669, 0.5766], ["Si", 0.626, 0.169, 0.9737], ["Si", 0.2039, 0.13, 0.5837], ["Hf", 0.4428, 0.9592, 0.2887], ["Si", 0.6889, 0.3993, 0.7377], ["Si", 0.4805, 0.6988, 0.2491], ["O", 0.4706, 0.7912, 0.9169], ["O", 0.4627, 0.9817, 0.1351], ["O", 0.3803, 0.5172, 0.6855], ["O", 0.746, 0.9325, 0.3867], ["Si", 0.9318, 0.5369, 0.4322], ["O", 0.7983, 0.4515, 0.6863], ["O", 0.1083, 0.8282, 0.1808], ["Si", 0.952, 0.8205, 0.9123], ["O", 0.238, 0.5312, 0.8455], ["O", 0.3715, 0.6463, 0.3005], ["O", 0.7949, 0.0985, 0.7446], ["O", 0.5206, 0.1884, 0.5612], ["O", 0.7192, 0.2862, 0.7866], ["Hf", 0.1589, 0.9686, 0.2098], ["O", 0.0801, 0.8238, 0.5409], ["O", 0.1367, 0.3933, 0.9615], ["O", 0.3541, 0.7016, 0.7763], ["O", 0.7458, 0.0544, 0.5504], ["Si", 0.5379, 0.7473, 0.0167], ["O", 0.3133, 0.1389, 0.5076], ["O", 0.0175, 0.4955, 0.3386], ["Si", 0.8991, 0.3902, 0.6211], ["O", 0.1358, 0.6267, 0.2204], ["O", 0.9159, 0.2297, 0.8481], ["O", 0.1995, 0.6729, 0.4397], ["O", 0.058, 0.8738, 0.9616], ["O", 0.6043, 0.0183, 0.7128], ["O", 0.0247, 0.7588, 0.3552]]}, "run_times": ["r²SCAN and HSE06 on the channel in our DFT code, 2 runs (3 to 12 atoms): 22 to 28 s each on 16 vCPUs (AMD EPYC, Intel Xeon).", "melt, quench and vibrations of the glass with PET-MAD, 6 runs (114 atoms): 2,569 to 2,647 s each on 4 vCPUs (AMD EPYC).", "r²SCAN relaxation of the glass in our DFT code, 6 runs (114 atoms): 123 to 323 s each on 16 vCPUs (AMD EPYC, Intel Xeon).", "levels of the glass in our DFT code, once with HSE06 and twice with dielectric-dependent PBE0, 6 runs (114 atoms): 223 to 369 s each on 16 vCPUs (AMD EPYC, Intel Xeon).", "melt and quench of the film with PET-MAD, 16 runs (135 atoms): 1,842 to 2,416 s each on 4 vCPUs (AMD EPYC).", "relaxation of the sheet on the film with PET-MAD and D3, 16 runs (171 atoms): 439 to 982 s each on 4 vCPUs (AMD EPYC).", "r²SCAN+rVV10 relaxation of the stack in our DFT code, 16 runs (171 atoms): 60 to 138 s each on 16 vCPUs (AMD EPYC, Intel Xeon)."]}